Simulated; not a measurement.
{"formula": "CaFe2Si3", "space_group": "Cmcm", "property": "plasma frequency and Fermi velocity", "method": {"name": "r²SCAN", "program": "The DFT code and BoltzTraP2 26.3.1", "known_error": "In our tests on 28 metals, its plasma frequencies missed the measured ones by 13% in the median and were mostly too high, most of all in the magnets Fe and FeSn, at 1.7 and 2.6 times the measured."}, "notes": ["BoltzTraP2 interpolated the bands from 1358 irreducible k-points. The sums over the Fermi surface are at 300 K, without spin–orbit coupling. The plasma frequency is Drude's, unscreened. All electrons are taken to have one mean free path λ, which isn't calculated. Correlations that make electrons heavier are left out.", "These are the figures of the magnetic order that is given, and can change much with that order.", "The remaining notes are on the crystal's structure and ground state.", "r²SCAN puts the magnetic metals Cr, Fe and Co too low in energy beside many of their compounds, so one that has been made can seem unstable, most of all where that element is among its competing phases.", "r²SCAN can give a metal moments that are too large, or that the real one lacks, and can choose the wrong order."], "structure": {"cell": {"a": 9.654, "b": 7.421, "c": 4.927}, "sites": [["Ca", "4c", 0, 0.1597, 0.25], ["Fe", "8e", 0.3008, 0, 0], ["Si", "4c", 0, 0.5741, 0.25], ["Si", "8g", 0.1929, 0.7771, 0.25]], "relaxed_in": "r²SCAN", "starting_structure": "a calculated one from the Alexandria database"}, "values": {"plasma_frequency_eV": 2.09, "rms_fermi_velocity_1e5_m_per_s": 3.25, "resistivity_times_mean_free_path_1e-16_ohm_m2": 38.5, "lowest_plasma_frequency_eV": 1.92, "highest_plasma_frequency_eV": 2.33, "resistivity_times_mean_free_path_along_best_axis_1e-16_ohm_m2": 30.6, "resistivity_times_mean_free_path_along_worst_axis_1e-16_ohm_m2": 45.1}, "ground_state": {"method": "r²SCAN", "program": "dft", "energy_above_hull_meV_per_atom": 21, "magnetic_order": "antiferromagnetic"}, "notes_on_the_results": {"notes": ["The plasma frequency is 2.33 eV along a, 1.99 along b and 1.92 along c, with a root mean square of 2.09. On their own k-mesh, these sums have 0.23 states per eV and atom at the Fermi level.", "The resistivity times λ is 30.6 × 10⁻¹⁶ Ω m² along a, 43.5 along c and 45.1 along b, with a harmonic mean of 38.5."]}, "run_times": {"this_property": ["r²SCAN single point with band energies, 8 runs (12 atoms, 490 k-points, spin-polarised): from 40 s (bands at 80 k-points) to 68 s (bands at 320 k-points) on 16 vCPUs (AMD EPYC), summing to 7.7 min.", "BoltzTraP2, band interpolation and Boltzmann transport, 4 runs (12 atoms, 10 bands): from 6 s (80 irreducible k-points) to 17 s (1,358 irreducible k-points) on 4 vCPUs (AMD EPYC), summing to 36 s.", "Together these used 2.1 vCPU-hours."]}}